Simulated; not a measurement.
{"formula": "Ce2AcPt4", "space_group": "Immm", "property": "electric field gradients and quadrupole couplings", "method": {"name": "r²SCAN", "program": "dft", "known_error": "These runs use the DFT code's usual PAW data, as the ground state did."}, "notes": ["The gradients are for atoms at rest. Vzz is the tensor's principal value of largest size. A site's number counts its element's sites in the structure's order.", "Spin–orbit coupling is left out, which can move the gradients at and beside Ce and Pt. In our tests it moved some heavy elements' by next to nothing, and Bi's in Bi₂Se₃ by over half.", "The gradients are those of the magnetic state, whose order, uneven filling of the orbitals or slight distortion can give a site a gradient or an asymmetry that the structure's symmetry forbids. Where it makes a site's atoms differ, the largest is given.", "The remaining notes are on the crystal's structure and ground state.", "r²SCAN leaves the 4f electron of trivalent Ce at the Fermi level, which can make an insulator a metal. A partly filled 4f shell has several states in r²SCAN, and a calculation can end in one that is up to 0.1 eV per atom above the lowest.", "r²SCAN can give a metal moments that are too large, or that the real one lacks, and can choose the wrong order."], "caution": "Some of these results are doubtful; see the notes after them.", "structure": {"cell": {"a": 4.008, "b": 4.289, "c": 19.654}, "sites": [["Ce", "4i", 0, 0, 0.3149], ["Ac", "2b", 0, 0.5, 0.5], ["Pt", "4i", 0, 0, 0.1633], ["Pt", "4j", 0.5, 0, 0.4311]], "relaxed_in": "r²SCAN", "starting_structure": "a calculated one from the Alexandria database"}, "values": {"sites": {"Ce": {"Vzz_1e21_V_per_m2": null}, "Ac": {"Vzz_1e21_V_per_m2": 16.5, "asymmetry": 0.02}, "Pt1": {"Vzz_1e21_V_per_m2": 25.1, "asymmetry": 0.49, "Vzz_axis": "along a"}, "Pt2": {"Vzz_1e21_V_per_m2": 28.3, "asymmetry": 0.81, "Vzz_axis": "along a"}}}, "ground_state": {"method": "r²SCAN", "program": "dft", "energy_above_hull_meV_per_atom": 0, "magnetic_order": "antiferromagnetic", "kind_of_order_is_decided_in_this_method": false}, "notes_on_the_results": {"notes": ["In 10²¹ V/m², Vzz comes out as −3.71 (asymmetry 0.56) at Ce. That isn't given as a value, since the f shell may be partly filled, and this calculation can't be relied on for which of its orbitals are filled.", "By Löwdin's projections in the DFT code, Pt1's d orbitals hold 8.97 electrons, and dxy + dx²−y² − (dxz + dyz)/2 − dz² is −0.03, with z along the axis of Vzz; Pt2's d orbitals hold 9.04 electrons, and dxy + dx²−y² − (dxz + dyz)/2 − dz² is −0.02, with z along the axis of Vzz. These counts move charge from anions to cations, so they compare only between sites with like neighbours, and to about 0.03 electron. A positive imbalance makes Vzz more positive, but uneven p orbitals, which aren't counted, often outweigh it.", "The gradient at Pt1 and Pt2 is what is left of large parts that cancel.", "At Ac, a coarser mesh of k-points may change the gradient by up to a quarter, or by 0.04 × 10²¹ V/m² where it is small.", "We haven't compared a gradient at Ac, Pt1 and Pt2 with measurement, so the known error doesn't cover it.", "Where the asymmetry is near 1, Vzz's sign and axis say little.", "The remaining notes are on the crystal's structure and ground state.", "The magnetic order is undecided, since the lowest states are too close to rank with confidence."]}, "run_times": {"this_property": ["r²SCAN single point with electric field gradients (14 atoms, 648 k-points, spin-polarised): 4.3 min on 16 vCPUs (Intel Xeon).", "r²SCAN single point with electric field gradients on a coarser k-mesh as a check (14 atoms, 288 k-points, spin-polarised): 3.1 min on 16 vCPUs (Intel Xeon).", "r²SCAN single point (14 atoms, 288 k-points, spin-polarised): 7.2 min on 16 vCPUs (Intel Xeon).", "Together these used 3.9 vCPU-hours."]}}